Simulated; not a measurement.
{"property": "binding of a point defect to a dislocation", "host": "CdTe", "host_structure": "zinc-blende", "dislocation": "30° Shockley partial", "burgers_vector": "1/6⟨112⟩, 2.68 Å long", "line": "⟨110⟩", "glide_plane": "{111}", "core": "Cd core", "form": "glide set, unreconstructed", "defect": "interstitial Cl", "series": ["Interstitials at the 30° Shockley partial (Cd core) in CdTe, by defect", "Interstitial Cl at the dislocations of CdTe, by dislocation"], "definition": "The defect's energy in the perfect crystal less that at its best place found at the core, each over the same cell without it, so that a positive value means attraction. The defect is defined by the atoms added and removed, and may take any shape. The main value has the Fermi level at the middle of each method's own gap, and on each side the charge that HSE06 makes stable there, among those found. The cores' own bands keep their filling.", "cell": "A periodic cell of 576 atoms, 18.5 Å long along the line, has two straight dislocations of opposite sign, joined by a ribbon of intrinsic stacking fault. Each lies 22 Å from the nearest other, and the cell was strained to cancel its mean stress, except along the line. The two cores are chemically unlike, and can carry opposite charges, which shifts each one's electrostatic potential. One dislocation takes the defect.", "method": "Plane-wave PAW DFT in our DFT code, at 0 K, with no vibrations or spin–orbit coupling. Every run has a cutoff of 330 eV (the middle of its fade, and below the program's default for many elements), with our DFT code's larger frozen core for Cd and Te, and Gaussian smearing of 0.01 eV. r²SCAN relaxed the structures, at its own lattice. The values in HSE06 and a dielectric-dependent r²SCAN hybrid (13.3% exact exchange, which is 1/ε∞ in r²SCAN) are single points on those. Each supercell's energy follows our DFT code's search for lower electronic states, magnetic ones included. The reference is a perfect supercell of 576 atoms with the same length along the line. Forces are under 0.02 eV/Å, at the k-point (¼, ¼, ¼). Charged cells have Kumagai and Oba's correction, with r²SCAN's static permittivity (a mean of 10.7), and the two cells are aligned by the potential at the atoms farthest from the cores. A charge counts only where our own test finds its carriers bound to the defect, and not spread through the cell or along a core. A carrier that only a hybrid's own relaxation would trap is missed.", "search": "At the core the learned potential PET-MAD made 96 relaxations, from unlike hollows and other places and from random leaps. At each charge of the main search another learned potential relaxed 76 starts. DFT relaxed 15 structures: the lowest of those, and at other charges its own lowest, and some for their likeness to the crystal's best. The perfect crystal was searched likewise, with 13 in DFT.", "known_errors": "This kind of calculation missed its small check against measurements. In Si, r²SCAN binds neutral O 44% and neutral B 90% more strongly than measured, and neutral Au 53% more weakly, though measurements average over sites. A weaker check of sites, mostly against images of nitride alloys, passed with 9 of 10: in eight cases in GaN, AlN and diamond (four from one experiment) r²SCAN puts the solute on the observed side of the core, as its size alone would, and in GaN it picks the dislocation that gathers more Al, but not the one that gathers more Mg. Binding energies in other hosts, and the charge levels, are unchecked. In 15 repeats, a cell with 1.8 times the atoms changed r²SCAN's binding by 0.025 eV (3%) on average, and by up to 0.08 eV (20%) for a charged dopant in GaAs. In 5, a longer line changed it by 0.016 eV (1%) on average. In 29 random cases, two searches from different seeds, one twice as wide and neither with exchanges of atoms, gave main values within 0.05 eV in 25. For a vacancy and an interstitial in SiC they differed by 0.6 and 0.7 eV (19 and 66%). In 6 cases the energy at some charge differed by over 0.1 eV, so the other charges and the levels are less sure. On 67 bindings in 14 semiconductors, r²SCAN in VASP differed by 0.024 eV (2%) on average, and at most by 0.18 eV (43%), for Cu in InP. That leaves out five in which VASP ended in another spin state, and those in which it gave no value. In 58 tests of r²SCAN, PBEsol and RPBE on small cells, these settings gave forces within 0.5% of those at 600 eV with the default cores.", "doubts": ["A charged defect's binding here includes the electrostatic potential of a charged line, which depends on the distance to the other core, and in a real crystal on its screening."], "charge": {"at_the_core": -1, "in_the_perfect_crystal": -1}, "binding_energy_eV": {"r²SCAN": 1.45, "HSE06": 1.47, "dielectric-dependent r²SCAN hybrid": 1.47}, "agreement": "All find attraction. They span 0.02 eV, or 1% of their mean size.", "by_charge": {"+3": {"r²SCAN at the core": "not calculated", "r²SCAN in the perfect crystal": "leaves holes in a band"}, "+1": {"r²SCAN at the core": "leaves holes in a band", "r²SCAN in the perfect crystal": "3 Cd + 1 Te at 2.64–3.14 Å, 0.0 μB"}, "0": {"r²SCAN at the core": "leaves holes in a band", "r²SCAN in the perfect crystal": "2 Cd + 1 Te at 2.55–2.99 Å, 1.0 μB"}, "−1": {"r²SCAN at the core": "2 Cd at 2.59–2.61 Å, 0.0 μB", "r²SCAN in the perfect crystal": "4 Cd at 2.73 Å, 0.0 μB", "binding_eV": {"r²SCAN": 1.45, "HSE06": 1.47}}, "−3": {"r²SCAN at the core": "leaves electrons in a band", "r²SCAN in the perfect crystal": "not calculated"}}, "charge_levels": {"about": "Transitions between the charges that count, in eV above the perfect crystal's valence edge, so with no shallow, hydrogen-like ones. HSE06 has only the charges that r²SCAN makes stable in or near its gap, at the core or in the crystal. The core's are given only within the window in which the clean core stays neutral, as judged by the clean array's bands and by opening or forming a bond to trap two carriers, with like trials of one.", "r²SCAN": {"crystal's_gap": 1.17, "in_the_perfect_crystal": {"+1/−1": 0.41}, "window": [0.36, 1.12], "at_the_core": "none found", "binding_eV_with_the_Fermi_level_at_the_window's_ends": [1.35, 1.45]}, "HSE06": {"crystal's_gap": 1.52, "in_the_perfect_crystal": {"+1/−1": 0.71}, "window": [0.38, 1.46], "at_the_core": "none found", "binding_eV_with_the_Fermi_level_at_the_window's_ends": [0.81, 1.47]}}, "by_place": {"about": "r²SCAN's binding at each unlike place that it relaxed, with the charge −1 there and in the perfect crystal.", "columns": ["x from the core's middle (Å)", "y", "the clean site's volume (% over the crystal's)", "nearest atoms", "binding (eV)"], "rows": [[0.1, -1.4, 7.1, "2 Cd at 2.59–2.61 Å", 1.45], [0.4, 0.4, 5.0, "3 Cd at 2.55–3.13 Å", 1.4], [-0.2, 0.3, 5.6, "2 Cd at 2.55–2.57 Å", 1.39]]}, "structures_in_r²SCAN": {"about": "Of the main states. Atoms are given in Å from the guest, with z along the line, and at the core y normal to {111}. The crystal's nearest neighbours are 2.84 Å apart. An interstitial's clean site is the six nearest atoms of the clean cell. A Löwdin charge depends on its basis, and suits only a comparison of the two places.", "clean_core": {"period_ang": 4.64, "in_9.27_ang_of_line": {"rings_of_3_4_5_or_7_atoms": {}, "atoms_without_their_four_usual_neighbours": {"Cd bonded to 3 Te": 2}}, "shortest_and_longest_bonds_ang": {"Cd–Te": [2.75, 2.91]}, "least_and_greatest_bond_angle_deg": [93, 125]}, "at_the_core": {"ang_from_the_core's_middle": 1.4, "side": "away from the extra half-plane (stretched)", "clean_site's_Voronoi_volume_percent_over_the_crystal's": 7.1, "electron's_potential_energy_at_the_clean_site_over_the_far_atoms'_eV": -0.52, "nearest_atoms": "2 Cd at 2.59–2.61 Å", "host_atoms_that_moved_over_0.3_bonds": 0, "Lowdin_charge_e": -0.72, "moment_added_to_the_cell_muB": 0.0, "charge_correction_eV": 0.06, "atoms": ["Cl 0.00 0.00 0.00", "Cd -0.24 1.36 -2.19", "Cd 0.13 1.33 2.24", "Te 2.69 0.23 2.09", "Te -2.79 0.25 -2.00", "Cd -2.09 -2.49 -1.32", "Cd 2.02 -2.52 1.47", "Te -0.66 -3.47 1.03", "Te 2.30 0.32 -2.89", "Te -2.39 0.29 2.95", "Cd 3.62 1.17 -0.46", "Cd -3.74 1.18 0.53", "Cd 2.06 -2.53 -3.17", "Cd -2.11 -2.55 3.27", "Te -0.07 4.16 -2.20", "Te -0.02 4.13 2.42", "Te 3.39 -3.49 -0.85", "Te -0.65 -3.41 -3.59"]}, "in_the_perfect_crystal": {"nearest_atoms": "4 Cd at 2.73 Å", "host_atoms_that_moved_over_0.3_bonds": 0, "Lowdin_charge_e": -0.7, "moment_added_to_the_cell_muB": 0.0, "charge_correction_eV": 0.06, "atoms": ["Cl 0.00 0.00 0.00", "Cd 1.29 -0.91 2.23", "Cd 1.29 -0.91 -2.23", "Cd 0.00 2.73 0.00", "Cd -2.57 -0.91 0.00", "Te -1.41 -2.00 2.44", "Te -1.41 -2.00 -2.44", "Te 1.41 2.00 2.44", "Te 1.41 2.00 -2.44", "Te 2.82 -2.00 0.00", "Te -2.83 2.00 0.00"]}}, "run_times": ["r²SCAN relaxation of the host alone in the dipole's cell, with a search for lower electronic states, in our DFT code (576 atoms): 81 s on one H200.", "a search of a defect's sites and shapes, with the learned potential PET-MAD, 2 runs (576 atoms): 287 to 473 s each on 16 vCPUs (AMD EPYC).", "r²SCAN relaxation of the defect in the dipole's cell, with a search for lower electronic states, in our DFT code, 12 runs (577 atoms): 67 to 460 s each on one H200.", "relaxations with a learned potential, and not DFT, 9 runs (577 atoms): 11 to 30 s each on one shared H100.", "HSE06 single point of the defect in the dipole's cell, with a search for lower electronic states, in our DFT code (577 atoms): 143 s on one H200.", "HSE06 single point of the host alone in the dipole's cell, with a search for lower electronic states, in our DFT code (576 atoms): 143 s on one H200.", "r²SCAN relaxation of carriers that the clean core traps, in the dipole's cell, with a search for lower electronic states, in our DFT code, 2 runs (576 atoms): 77 to 381 s each on one H200.", "r²SCAN relaxation of carriers that the clean core traps, in the dipole's cell, with a search for lower electronic states, in our DFT code, 4 runs (576 atoms): 81 to 231 s each on one H100.", "dielectric-dependent r²SCAN hybrid single point of the defect in the dipole's cell, with a search for lower electronic states, in our DFT code (577 atoms): 203 s on one H200.", "dielectric-dependent r²SCAN hybrid single point of the host alone in the dipole's cell, with a search for lower electronic states, in our DFT code (576 atoms): 204 s on one H200.", "r²SCAN relaxation of the host alone in the perfect supercell, with a search for lower electronic states, in our DFT code (576 atoms): 61 s on one H100.", "r²SCAN relaxation of the defect in the perfect supercell, with a search for lower electronic states, in our DFT code, 11 runs (577 atoms): 68 to 250 s each on one H200.", "r²SCAN relaxation of the defect in the perfect supercell, with a search for lower electronic states, in our DFT code, 2 runs (577 atoms): 84 to 125 s each on one H100.", "HSE06 single point of the defect in the perfect supercell, with a search for lower electronic states, in our DFT code (577 atoms): 137 s on one H200.", "HSE06 single point of the host alone in the perfect supercell, with a search for lower electronic states, in our DFT code (576 atoms): 135 s on one H200.", "HSE06 single point of the defect in the perfect supercell, with a search for lower electronic states, in our DFT code (577 atoms): 164 s on one H100.", "dielectric-dependent r²SCAN hybrid single point of the defect in the perfect supercell, with a search for lower electronic states, in our DFT code (577 atoms): 206 s on one H200.", "dielectric-dependent r²SCAN hybrid single point of the host alone in the perfect supercell, with a search for lower electronic states, in our DFT code (576 atoms): 201 s on one H200.", "r²SCAN relaxation of the defect in the dipole's cell, with a search for lower electronic states, in our DFT code, 3 runs (577 atoms): 418 to 463 s each on one H100.", "HSE06 single point of the defect in the dipole's cell, with a search for lower electronic states, in our DFT code (577 atoms): 175 s on one H100."]}